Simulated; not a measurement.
{"formula": "Sr2CuAl", "space_group": "R3m", "property": "plasma frequency and Fermi velocity", "method": {"name": "r²SCAN+rVV10", "program": "The DFT code and BoltzTraP2 26.3.1", "known_error": "In our tests on 28 metals, its plasma frequencies missed the measured ones by 13% in the median and were mostly too high, most of all in the magnets Fe and FeSn, at 1.7 and 2.6 times the measured."}, "notes": ["BoltzTraP2 interpolated the bands from 1248 irreducible k-points. The sums over the Fermi surface are at 300 K, without spin–orbit coupling. The plasma frequency is Drude's, unscreened. All electrons are taken to have one mean free path λ, which isn't calculated. Correlations that make electrons heavier are left out.", "These are the figures of the magnetic order that is given, and can change much with that order."], "caution": "The crystal's structure or ground state is in some doubt; see the notes after the results.", "structure": {"cell": {"a": 4.396, "c": 24.184}, "sites": [["Sr", "3a", 0, 0, 0], ["Sr", "3a", 0, 0, 0.174], ["Cu", "3a", 0, 0, 0.4201], ["Al", "3a", 0, 0, 0.7536]], "relaxed_in": "r²SCAN+rVV10", "starting_structure": "a calculated one from the Alexandria database"}, "values": {"plasma_frequency_eV": 3.38, "rms_fermi_velocity_1e5_m_per_s": 4.63, "resistivity_times_mean_free_path_1e-16_ohm_m2": 22.7, "lowest_plasma_frequency_eV": 3.0, "highest_plasma_frequency_eV": 3.56, "resistivity_times_mean_free_path_along_best_axis_1e-16_ohm_m2": 21.8, "resistivity_times_mean_free_path_along_worst_axis_1e-16_ohm_m2": 24.8, "spin_polarisation_of_current_percent": 21}, "ground_state": {"method": "r²SCAN+rVV10", "program": "dft", "energy_above_hull_meV_per_atom": 69, "magnetic_order": "ferromagnetic", "kind_of_order_is_decided_in_this_method": false}, "notes_on_the_results": {"notes": ["The plasma frequency is 3.56 eV in the ab plane and 3.00 along c, with a root mean square of 3.38.", "The resistivity times λ is 21.8 × 10⁻¹⁶ Ω m² in the ab plane and 24.8 along c, with a harmonic mean of 22.7.", "The mean plasma frequency is 2.63 eV for the majority spin and 2.13 eV for the minority spin, which add in squares. In these sums the two spins have 0.44 and 0.25 states per eV and atom, with root-mean-square velocities of 4.49 and 4.87 × 10⁵ m/s. With one relaxation time, the current's spin polarisation is 21%, in favour of the majority spin.", "The remaining notes are on the crystal's structure and ground state.", "The magnetic order is undecided, since no order with opposed spins was tried. DFT often gives a metal weak moments that the real one lacks, so this one's may not be real."]}, "run_times": {"this_property": ["r²SCAN+rVV10 single point with band energies, 7 runs (4 atoms, 1,728 k-points, spin-polarised): from 25 s (bands at 66 k-points) to 51 s (bands at 320 k-points) on 16 vCPUs (AMD EPYC), summing to 4.7 min.", "BoltzTraP2, band interpolation and Boltzmann transport, 4 runs (4 atoms, 8 bands): from 9 s (169 irreducible k-points) to 15 s (1,248 irreducible k-points) on 4 vCPUs (AMD EPYC), summing to 43 s.", "Together these used 79 vCPU-minutes."]}}